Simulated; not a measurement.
{"material": "amorphous SiO₂/largely crystalline HfO₂ with an oxide layer of 75% P and 25% Ti", "family": "dipole layers between amorphous silica and largely crystalline hafnia", "design": {"dopant": "P", "codopant": "Ti", "share": 25}, "added_cations_1e14_per_cm2": {"P": 5.44, "Ti": 1.81}, "method": "Learned potentials made this structure. NEP89 quenched the two films, and PET-MAD relaxed them, and then, with every mass set to 25 u, melted the middle of the stack at 5000 K, held it at 3200 K for 4.5 ps, cooled it to 1400 K in 9 ps and then to 100 K, and relaxed it. r²SCAN at 500 eV (PAW, Γ point, dipole correction) then relaxed it for up to 12 steps, towards 0.12 eV/Å. Atoms tagged 0 stayed where the potentials put them, and those tagged 2 moved as one body. The undoped stacks' and crystalline oxides' values were calculated beforehand in the DFT code, with the same PAW files. A threshold shift is the vacuum step of a blank, which is the same stack with a layer of HfO₂, less this stack's. Each film's order is measured by the strongest Bragg peak of its outermost 12 cations, which is 1 in a perfect crystal. With only that many atoms, even a glass has a sizeable peak by chance. They are mostly atoms that are held during the melt, so either film can be less ordered nearer the layer. A cell counts only if a chain of bonds to oxygen joins the silica to the hafnia. By our own rule, a bond is within 1.25 times the sum of two covalent radii, or 3.1 Å for Ag, Cd, Hg, Tl, Pb, Bi and Po. This test wasn't applied to the blank's cells, or to those of the check against measurements. In trials with P alone, no chain of bonds joined the silica to the hafnia in 3 of 16 cells. The shift of such a cell is that of two separate faces with the oxide between them, and not of a bonded gate stack.", "check_against_measurements": "This method missed its check: for six elements, differences between mean shifts were 0.32 V off, where 0.25 was allowed and predicting no change gives 0.44. That supports a large change's direction, and not its size. The other quantities are unchecked. No measured shift was compared for P. Measured with Ti alone, in other stacks: about +0.25 V for 1 nm of its oxide (Maeng et al., Applied Physics Letters 96, 082905, 2010).", "limits": "There is no silicon channel, gate metal or fixed charge, and the layer was put at the interface by hand. The potentials have no explicit long-range electrostatics. PET-MAD's energies favour large dipoles more than r²SCAN's do, so it probably exaggerates differences between layers. The slab's free faces can set its gap. The melt's height is fixed by an assumed volume for each oxide, which the added thickness mostly repeats.", "zero_of_the_shifts": "The blank only adds HfO₂ to HfO₂, which should shift nothing, yet its vacuum step lies 0.26 ± 0.05 V from that of the stack with no layer, for an unknown cause. So the zero of these shifts is unsure by about that much, and those from the blank were mostly more negative than the measured ones.", "threshold_shift_of_all_cells_V": {"mean": -0.419, "standard_error": 0.09, "cells": 112, "mean_from_the_stack_with_no_layer": -0.178}, "r2SCAN": {"vacuum_step_hafnia_less_silica_eV": -0.069, "slab_gap_eV": 3.378, "highest_filled_state_shares": {"Si": 0.0, "O": 0.95, "Hf": 0.05, "P": 0.0, "Ti": 0.0}, "lowest_empty_state_shares": {"Si": 0.01, "O": 0.21, "Hf": 0.04, "P": 0.01, "Ti": 0.73}, "threshold_shift_V": -1.172, "largest_force_left_eV_per_angstrom": 0.339, "dopants": {"P": {"effective_coordination_number": 3.93, "oxygen_bond_angstrom": 1.539, "share_of_its_oxygens_on_Si": 0.21, "share_of_its_oxygens_on_Hf": 0.62}, "Ti": {"effective_coordination_number": 4.21, "oxygen_bond_angstrom": 1.862, "share_of_its_oxygens_on_Si": 0.3, "share_of_its_oxygens_on_Hf": 0.4}}, "strongest_Bragg_peak_of_the_outermost": {"Hf": 1.0, "Si": 0.44}, "fewest_bonds_to_cut_to_part_the_films": 4, "Si_O_Si_bridges": 44, "oxygens_on_one_Si": 8, "O_O_bonds": 0}, "structure_from_the_learned_potentials": {"cell_angstrom": [10.5, 10.5, 30.0], "elements": "Si Si O O O O Si Si O Si Si Si O O Si O O O O O Si Si Si O Si Si O O Si Si O Si O O O O O Si Si O O O O O O O O O O O Si O Si O O O Si O O O Si O O O O O O O O Si Si O O O O O Hf Hf Hf O O O Hf O O O O O Hf O Hf O Hf O O O O Hf O O Hf O Hf Hf Hf O O Hf Hf O Hf O O O O O Hf O O O O O Hf Hf Hf O Hf O Hf O O O O O O Hf O O O O O Hf O Hf O O P O Ti P O O O O O O O O O P O O O P P O Ti O O O P", "tags": "111011101000100000101010100111110001000011100110010010100101111001100101112111111212122221212121122212221112112222121112212121122211112222221121111111111111111111111111111", "positions_angstrom": [[1.535, 0.314, 12.238], [8.122, 1.081, 9.146], [1.991, 5.718, 9.562], [2.651, 1.291, 7.185], [5.316, 0.079, 12.454], [8.924, 9.127, 12.024], [4.94, 8.977, 12.28], [8.625, 1.405, 6.075], [6.37, 8.308, 12.187], [2.862, 2.906, 7.115], [1.826, 6.92, 8.468], [10.411, 3.842, 6.026], [4.164, 8.502, 13.59], [6.499, 3.457, 7.349], [7.624, 4.631, 7.393], [4.256, 3.054, 6.194], [7.015, 5.874, 6.569], [8.949, 10.359, 5.653], [6.52, 1.449, 14.198], [7.37, 8.236, 5.527], [9.146, 0.177, 11.679], [3.783, 0.12, 7.222], [2.855, 4.401, 9.889], [3.461, 9.398, 6.191], [7.83, 7.992, 11.633], [7.291, 8.768, 8.733], [8.755, 1.414, 7.718], [10.172, 5.524, 13.628], [1.258, 5.336, 13.712], [7.818, 4.05, 10.331], [7.738, 0.896, 12.159], [5.172, 3.893, 11.655], [2.096, 7.242, 5.322], [6.136, 8.044, 7.843], [7.091, 1.838, 5.589], [4.014, 3.764, 12.804], [9.135, 4.276, 6.938], [0.604, 6.722, 5.809], [6.324, 7.329, 6.38], [3.176, 3.6, 8.574], [2.511, 1.501, 12.759], [10.477, 0.782, 12.331], [7.654, 2.485, 9.851], [7.843, 4.937, 8.956], [9.776, 2.42, 5.444], [7.641, 7.934, 10.037], [1.776, 8.287, 9.361], [1.421, 3.504, 6.608], [3.222, 7.095, 7.645], [9.035, 4.248, 11.43], [3.409, 7.758, 6.167], [8.639, 8.682, 7.774], [8.858, 5.224, 12.756], [4.869, 7.239, 5.658], [3.999, 8.785, 10.968], [10.0, 7.893, 5.544], [8.78, 8.806, 6.126], [1.996, 10.463, 10.718], [7.026, 10.352, 8.981], [8.384, 6.626, 12.172], [2.557, 3.079, 12.453], [6.594, 4.559, 11.308], [2.152, 3.366, 10.906], [5.224, 0.85, 6.998], [3.758, 9.966, 8.683], [1.406, 3.804, 13.262], [4.345, 4.642, 10.478], [0.204, 5.249, 5.189], [0.657, 6.54, 7.427], [2.882, 9.364, 9.914], [5.748, 2.313, 6.477], [9.265, 0.454, 10.101], [3.318, 4.142, 19.796], [9.326, 2.274, 20.153], [7.826, 2.557, 24.806], [10.254, 9.488, 17.162], [8.7, 6.99, 21.218], [5.172, 4.569, 20.586], [2.385, 2.663, 18.673], [0.652, 1.408, 18.544], [3.998, 1.891, 17.624], [2.576, 6.061, 24.8], [2.074, 5.891, 19.495], [10.268, 2.559, 24.749], [8.919, 1.468, 16.023], [7.828, 6.055, 24.801], [2.57, 9.56, 24.803], [10.222, 7.812, 22.792], [8.973, 7.808, 24.378], [2.055, 8.079, 15.681], [6.386, 9.556, 23.278], [1.109, 2.719, 21.239], [8.974, 0.806, 24.381], [0.87, 4.193, 19.046], [7.499, 4.303, 22.989], [3.912, 6.519, 20.571], [8.672, 3.873, 17.906], [3.72, 0.808, 24.379], [4.972, 0.806, 22.794], [7.501, 0.804, 22.993], [10.152, 4.053, 20.6], [4.972, 7.806, 22.792], [3.72, 7.809, 24.376], [3.722, 4.308, 24.38], [6.732, 3.946, 17.273], [0.862, 5.897, 21.116], [7.711, 5.556, 16.26], [1.136, 6.061, 23.273], [7.055, 9.355, 19.313], [5.867, 4.704, 18.792], [6.386, 6.055, 23.278], [7.5, 7.808, 22.991], [4.972, 4.307, 22.796], [10.223, 0.808, 22.793], [2.908, 7.822, 18.921], [10.269, 6.06, 24.746], [4.662, 0.704, 20.742], [5.584, 2.582, 20.952], [6.326, 9.968, 21.073], [2.25, 7.812, 22.984], [2.251, 0.811, 22.987], [0.95, 9.646, 21.173], [6.385, 2.554, 23.279], [9.184, 1.866, 18.03], [1.134, 9.561, 23.273], [2.796, 1.204, 20.056], [0.569, 0.901, 20.576], [10.264, 9.561, 24.748], [1.137, 2.56, 23.275], [2.575, 2.56, 24.804], [0.588, 7.02, 18.335], [9.072, 5.691, 19.744], [5.24, 0.129, 18.804], [7.797, 4.638, 13.86], [5.011, 9.556, 24.746], [8.973, 4.305, 24.376], [5.017, 2.556, 24.752], [5.019, 6.06, 24.752], [7.821, 9.557, 24.811], [2.251, 4.31, 22.989], [6.788, 6.018, 21.228], [9.395, 5.971, 17.623], [10.223, 4.306, 22.79], [1.595, 8.618, 17.467], [1.955, 6.599, 12.986], [5.458, 7.968, 19.207], [6.333, 1.197, 12.729], [6.826, 2.007, 17.246], [2.445, 8.108, 13.934], [4.414, 0.412, 17.481], [1.638, 9.527, 13.19], [5.904, 4.274, 15.422], [2.591, 5.497, 17.477], [8.543, 8.622, 20.408], [9.574, 7.418, 16.0], [8.019, 9.505, 15.882], [8.24, 8.005, 17.897], [0.22, 4.986, 16.522], [6.262, 6.613, 14.362], [1.73, 4.726, 16.487], [5.351, 0.088, 16.337], [2.13, 5.301, 15.1], [8.163, 0.275, 18.544], [6.849, 5.396, 14.909], [4.123, 7.955, 19.939], [5.755, 2.328, 11.865], [7.282, 0.812, 15.912], [1.977, 3.238, 16.658], [3.12, 10.064, 17.454], [3.837, 9.182, 20.762], [9.008, 8.656, 16.689]]}, "structure_after_r2SCAN": {"cell_angstrom": [10.5, 10.5, 30.0], "elements": "Si Si O O O O Si Si O Si Si Si O O Si O O O O O Si Si Si O Si Si O O Si Si O Si O O O O O Si Si O O O O O O O O O O O Si O Si O O O Si O O O Si O O O O O O O O Si Si O O O O O Hf Hf Hf O O O Hf O O O O O Hf O Hf O Hf O O O O Hf O O Hf O Hf Hf Hf O O Hf Hf O Hf O O O O O Hf O O O O O Hf Hf Hf O Hf O Hf O O O O O O Hf O O O O O Hf O Hf O O P O Ti P O O O O O O O O O P O O O P P O Ti O O O P", "tags": "111011101000100000101010100111110001000011100110010010100101111001100101112111111212122221212121122212221112112222121112212121122211112222221121111111111111111111111111111", "positions_angstrom": [[1.429, 0.291, 12.173], [8.101, 1.088, 9.154], [1.975, 5.719, 9.553], [2.651, 1.291, 7.185], [5.583, -0.136, 12.354], [8.45, 9.28, 12.153], [4.847, 8.879, 12.268], [8.625, 1.405, 6.075], [6.064, 7.91, 11.937], [2.862, 2.906, 7.115], [1.826, 6.92, 8.468], [10.411, 3.842, 6.026], [4.075, 8.533, 13.623], [6.499, 3.457, 7.349], [7.624, 4.631, 7.393], [4.256, 3.054, 6.194], [7.015, 5.874, 6.569], [8.949, 10.359, 5.653], [6.158, 1.447, 14.235], [7.37, 8.236, 5.527], [8.965, 0.258, 11.789], [3.783, 0.12, 7.222], [2.814, 4.391, 9.893], [3.461, 9.398, 6.191], [7.637, 7.973, 11.632], [7.291, 8.768, 8.733], [8.755, 1.414, 7.718], [10.069, 5.488, 13.644], [1.145, 5.295, 13.775], [7.765, 4.043, 10.343], [7.743, 1.227, 12.339], [5.083, 3.809, 11.656], [2.096, 7.242, 5.322], [6.136, 8.044, 7.843], [7.091, 1.838, 5.589], [3.933, 3.743, 12.813], [9.135, 4.276, 6.938], [0.604, 6.722, 5.809], [6.324, 7.329, 6.38], [3.176, 3.6, 8.574], [2.414, 1.469, 12.706], [10.374, 0.72, 12.396], [7.602, 2.494, 9.82], [7.843, 4.937, 8.956], [9.776, 2.42, 5.444], [7.687, 7.96, 10.026], [1.732, 8.31, 9.307], [1.421, 3.504, 6.608], [3.222, 7.095, 7.645], [8.94, 4.273, 11.476], [3.409, 7.758, 6.167], [8.639, 8.682, 7.774], [8.738, 5.28, 12.785], [4.869, 7.239, 5.658], [3.816, 8.856, 11.013], [10.0, 7.893, 5.544], [8.78, 8.806, 6.126], [1.849, 10.529, 10.615], [7.026, 10.352, 8.981], [8.409, 6.695, 12.135], [2.476, 3.062, 12.464], [6.522, 4.452, 11.333], [2.079, 3.386, 10.914], [5.224, 0.85, 6.998], [3.758, 9.966, 8.683], [1.348, 3.774, 13.309], [4.295, 4.617, 10.493], [0.204, 5.249, 5.189], [0.657, 6.54, 7.427], [2.792, 9.418, 9.887], [5.748, 2.313, 6.477], [9.167, 0.48, 10.2], [2.751, 4.282, 19.956], [8.719, 2.42, 20.262], [7.167, 2.729, 24.92], [9.822, 9.735, 17.374], [8.026, 7.232, 21.333], [4.614, 4.712, 20.666], [1.789, 2.843, 18.794], [0.066, 1.599, 18.688], [3.366, 2.051, 17.705], [1.917, 6.234, 24.913], [1.544, 6.046, 19.631], [9.608, 2.732, 24.862], [8.401, 1.748, 16.165], [7.169, 6.228, 24.915], [1.91, 9.733, 24.917], [9.562, 7.985, 22.906], [8.313, 7.981, 24.492], [1.767, 8.17, 15.666], [5.726, 9.729, 23.392], [0.49, 2.917, 21.353], [8.314, 0.978, 24.494], [0.255, 4.394, 19.156], [6.839, 4.476, 23.103], [3.388, 6.693, 20.626], [8.136, 4.083, 18.053], [3.06, 0.98, 24.492], [4.312, 0.979, 22.908], [6.842, 0.977, 23.106], [9.548, 4.241, 20.73], [4.313, 7.978, 22.906], [3.06, 7.982, 24.489], [3.063, 4.481, 24.494], [6.24, 4.273, 17.276], [0.332, 6.016, 21.234], [7.484, 5.765, 16.328], [0.477, 6.234, 23.386], [6.441, 9.59, 19.343], [5.312, 4.837, 18.861], [5.727, 6.228, 23.391], [6.84, 7.98, 23.104], [4.312, 4.479, 22.909], [9.564, 0.98, 22.907], [2.427, 7.949, 18.915], [9.609, 6.233, 24.86], [4.059, 0.88, 20.853], [5.016, 2.738, 21.077], [5.741, 10.186, 21.118], [1.59, 7.984, 23.098], [1.592, 0.983, 23.101], [0.317, 9.795, 21.294], [5.726, 2.726, 23.392], [8.651, 2.109, 18.179], [0.474, 9.734, 23.387], [2.188, 1.376, 20.176], [0.025, 1.063, 20.709], [9.604, 9.734, 24.862], [0.477, 2.732, 23.389], [1.915, 2.733, 24.918], [0.153, 7.174, 18.458], [8.529, 5.938, 19.893], [4.616, 0.327, 18.903], [7.602, 4.866, 13.901], [4.351, 9.729, 24.86], [8.314, 4.478, 24.49], [4.357, 2.729, 24.866], [4.359, 6.233, 24.866], [7.162, 9.729, 24.925], [1.591, 4.482, 23.103], [6.175, 6.194, 21.329], [8.982, 6.165, 17.794], [9.563, 4.478, 22.904], [1.12, 8.715, 17.428], [1.929, 6.535, 13.097], [4.946, 8.148, 19.262], [6.241, 1.192, 12.766], [6.155, 2.379, 17.15], [2.338, 8.116, 13.965], [3.826, 0.592, 17.557], [1.571, 9.445, 13.034], [5.582, 4.794, 15.356], [2.097, 5.466, 17.646], [7.894, 8.85, 20.474], [9.33, 7.682, 16.185], [7.678, 9.688, 15.937], [7.79, 8.203, 17.971], [-0.247, 5.22, 16.573], [6.413, 7.071, 14.405], [1.21, 4.784, 16.611], [4.808, 0.254, 16.457], [1.801, 5.262, 15.261], [7.393, 0.519, 18.298], [6.724, 5.751, 14.927], [3.59, 8.116, 19.972], [5.536, 2.197, 11.81], [6.826, 0.965, 16.14], [1.274, 3.279, 16.784], [2.544, 10.218, 17.498], [3.275, 9.329, 20.799], [8.619, 8.878, 16.822]]}, "notes_on_the_results": {"note": "This is one small cell. Its step scatters from cell to cell by 0.6 to 1.2 V, depending on the layer, so only the mean of many is a prediction. A state's shares are as the DFT code divides it among the atoms, and another division would give other shares. In 32 of the 112 cells in the mean, cutting 3 bonds or fewer would part the two films. The other 80 have a mean shift of −0.44 ± 0.11 V."}, "run_times": ["melt and quench of 2 cells with the learned potential PET-MAD, 64 runs (171 atoms): 2,286 to 6,537 s each on 4 vCPUs (AMD EPYC, Intel Xeon).", "r²SCAN relaxation, 127 runs (171 atoms): 95 to 1,172 s each on 16 vCPUs (AMD EPYC, Intel Xeon).", "HSE06 single point, 3 runs (171 atoms): 509 to 821 s each on 16 vCPUs (AMD EPYC, Intel Xeon)."]}